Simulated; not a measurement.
{"material": "amorphous Ga₂₉Se₅₅S₁₆", "family": "infrared chalcogenide glasses", "design": {"base": "Se", "second": "S", "second_percent": 16, "third": "Ga", "third_percent": 29, "fourth": null, "fourth_percent": 0}, "nominal_atomic_percent": {"Ga": 29.0, "S": 16.0, "Se": 55.0}, "method": "One cell of this glass. A learned potential (a NEP) made a melt of about 100 atoms at 1400 K. The DFT code then cooled it on r²SCAN+rVV10's own forces, from 1200 to 300 K at 14 K/ps under 0.3 GPa, at Γ, with large-core PAW datasets, a cutoff of 300 eV, a smearing of 0.15 eV, steps of 7 fs and a loose convergence of the electrons. It then relaxed the atoms and the volume at 0 K, with its usual datasets. One cell's values scatter about the glass's. The load was chosen to bring six trial glasses near their measured densities when a learned potential cooled them. So fast a quench leaves more disorder than a real glass has, and the composition may really crystallise or unmix. The DFT code calculated the cells in r²SCAN+rVV10 at Γ, without spin. A cell counts as relaxed if no force is over 0.15 eV/Å. A learned potential proposes how the ions follow a strain or a field, and directions in which it slides are pinned. That can leave one cell's modulus a fifth too high. The moduli are Voigt's averages, an upper bound. Neighbours are counted within 0.4 Å of the sum of their covalent radii but not across four-membered rings, and their means are over the atoms. The mean bond length averages each kind of bond's median. The formation energy is from the elements' crystals, in the same build and at the same cutoff but on their own k-meshes, with no correction. The electrons' responses are plain r²SCAN's. ε∞ and the Born charges are by perturbation theory, on a shifted 2×2×2 mesh. The spectrum is the DFT code's, of independent electrons on a 2×2×2 mesh, with the empty bands raised by HSE06's shift. Tauc's line is fitted where α is 100,000 to 400,000 per cm. The index is at 1550 nm, from that spectrum alone. The index leaves out the defects' absorption, below the Tauc gap or under 0.25 eV in r²SCAN. From that cut up to the foot of the range of Tauc's fit, or to 0.2 eV above the cut if that is higher, ε₂ is capped by a curve of Tauc's form, (1 − cut/E)², which is scaled to meet the spectrum there, so that ε₂ falls to zero with no step. That shape is a choice. The cut, and the share of ε₂ that the cap keeps, are the whole glass's. A nearly gapless cell's index can be a fifth from the others'.", "check_against_measurements": "None of these values has been checked against measurements.", "atoms_in_the_cell": {"Ga": 28, "S": 16, "Se": 54}, "density_g_per_cm3": 4.009, "youngs_modulus_gpa": null, "mean_coordination": 2.857, "mean_bond_length_angstrom": 2.382, "formation_energy_ev_per_atom": -0.401, "static_dielectric_constant": 9.51, "refractive_index": 2.392, "tauc_gap_ev": null, "bulk_modulus_gpa": null, "shear_modulus_gpa": null, "electronic_dielectric_constant": 5.978, "hse06_gap_between_levels_at_gamma_ev": 1.966, "failures": [], "structure_relaxed_by_dft": {"cubic_cell_side_angstrom": 14.073, "positions_angstrom": {"Ga": [[13.037, 3.038, 0.749], [9.56, 8.14, 11.22], [11.252, 0.253, 13.733], [4.894, 13.264, 3.807], [0.217, 10.765, 3.507], [3.344, 1.531, 12.024], [1.598, 5.443, 5.962], [4.568, 0.077, 0.638], [3.772, 13.573, 9.707], [9.625, 10.496, 0.044], [0.769, 9.335, 10.75], [9.748, 8.453, 8.081], [3.242, 7.818, 12.715], [3.363, 7.326, 8.764], [13.499, 6.462, 12.878], [3.29, 10.738, 1.674], [12.021, 11.249, 8.811], [6.915, 0.031, 11.793], [13.831, 2.501, 11.725], [11.035, 5.732, 6.299], [1.988, 4.131, 9.204], [10.118, 13.251, 10.967], [12.138, 6.055, 9.676], [3.904, 11.953, 7.245], [0.851, 9.286, 6.807], [4.173, 0.865, 6.243], [6.777, 12.254, 1.377], [2.254, 11.655, 12.991]], "S": [[10.96, 2.859, 1.635], [10.548, 0.819, 1.693], [1.345, 7.157, 7.552], [11.765, 7.297, 7.801], [5.193, 11.136, 2.852], [2.01, 4.73, 0.416], [2.666, 13.931, 7.701], [6.252, 0.246, 2.264], [5.787, 12.703, 13.347], [12.8, 4.263, 12.839], [12.886, 12.09, 2.334], [12.105, 13.205, 9.905], [1.907, 3.184, 11.317], [3.791, 5.364, 9.683], [10.399, 9.879, 9.732], [2.984, 8.754, 10.598]], "Se": [[1.361, 6.913, 0.194], [4.624, 11.431, 9.399], [4.059, 2.259, 0.041], [7.988, 12.796, 10.164], [12.893, 2.053, 9.576], [4.045, 4.237, 3.713], [4.929, 6.185, 12.8], [6.58, 7.956, 1.757], [0.065, 6.998, 10.65], [8.589, 6.633, 1.469], [10.157, 1.544, 11.928], [8.16, 9.262, 12.72], [2.82, 6.193, 4.057], [13.634, 7.238, 3.827], [12.294, 13.843, 6.778], [4.039, 9.997, 13.512], [8.808, 11.393, 2.052], [13.64, 0.964, 13.616], [8.064, 1.707, 13.019], [9.232, 9.026, 5.867], [5.025, 8.289, 7.338], [5.195, 1.291, 10.47], [0.242, 10.395, 12.767], [10.199, 7.661, 2.682], [3.261, 0.895, 4.063], [7.397, 2.248, 6.503], [10.28, 5.789, 11.06], [5.8, 13.025, 6.048], [13.694, 13.933, 3.28], [8.014, 7.271, 9.314], [11.067, 12.054, 12.924], [11.512, 9.069, 1.014], [1.318, 12.242, 4.976], [2.054, 13.569, 11.442], [10.626, 3.54, 7.202], [13.066, 9.197, 5.185], [5.166, 2.908, 7.034], [11.938, 0.633, 4.679], [2.189, 3.329, 6.941], [11.42, 11.605, 6.512], [9.086, 6.717, 5.307], [0.696, 4.065, 2.052], [13.227, 5.275, 5.072], [7.627, 3.607, 4.324], [2.426, 12.925, 1.046], [0.342, 10.651, 8.757], [11.347, 7.494, 13.318], [5.141, 6.265, 1.102], [6.059, 5.179, 4.657], [8.478, 3.691, 8.056], [1.685, 9.245, 2.48], [6.459, 9.075, 9.024], [2.771, 10.396, 5.752], [13.498, 4.208, 8.768]]}}, "notes_on_the_results": {"why_null": "Values of tauc_gap_ev that aren't known to be sound are left out. Values of youngs_modulus_gpa, bulk_modulus_gpa and shear_modulus_gpa that aren't known to be sound are left out."}, "run_times": ["melt and quench on a learned NEP in LAMMPS, and an anneal on PET-MAD-S 1.6, of which only 4 hot melts are used here, 6 runs (98 to 102 atoms): 715 to 1,425 s each on 4 vCPUs (AMD EPYC, Intel Xeon).", "r²SCAN+rVV10 dynamics in the DFT code, for one of a quench's four stages, 16 runs (98 to 102 atoms): 238 to 384 s each on one H100.", "r²SCAN+rVV10 relaxation, 4 runs (98 to 102 atoms): 93 to 295 s each on 8 vCPUs (AMD EPYC, Intel Xeon).", "r²SCAN optical spectrum and HSE06 levels in the DFT code, 4 runs (98 to 102 atoms): 130 to 343 s each on 16 vCPUs (AMD EPYC, Intel Xeon).", "r²SCAN+rVV10 elastic constants in the DFT code, with the ions' moves proposed by the learned potential PET-MAD-S 1.6, 4 runs (98 to 102 atoms): 173 to 313 s each on 16 vCPUs (AMD EPYC).", "r²SCAN response to a field in the DFT code, 3 runs (98 to 102 atoms): 20 to 21 s each on one H100.", "r²SCAN+rVV10 force constants in the DFT code, along moves proposed by the learned potential PET-MAD-S 1.6, 3 runs (98 to 102 atoms): 138 to 264 s each on 16 vCPUs (AMD EPYC, Intel Xeon)."]}